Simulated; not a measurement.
{"formula": "CdZnTe2", "space_group": "I-42d", "property": "point defect", "of": {"defect": "Zn vacancy"}, "method": {"name": "HSE06 supercell at one k-point, with the atoms held where r²SCAN+rVV10 left them after a search in PBEsol, and corrected for its size", "program": "VASP 6.6.1, with our DFT code for the band gap and the permittivities, and pydefect 0.10.1 for the correction", "known_error": "This sort of defect wasn't checked systematically, but donors' levels deeper than 0.1 eV were 0.3 eV from measured ones on average, and anion vacancies' 0.5 eV."}, "notes": ["Charges from +4 to −2 were calculated, in a supercell of 48 atoms whose images lie 11.8 Å apart. There, at one mean-value k-point, away from Γ, VASP relaxed 27 defect structures with PBEsol, and then, with r²SCAN+rVV10, the best at each charge that the defect held. A relaxation stops, often at its first step in the second functional, once it is predicted to gain under 4 meV more in the first or 8 meV in the second, and that gain is counted. One that runs out of steps may have up to 50 meV left. The size correction (after Kumagai and Oba) uses a static permittivity of 10.4 to 10.6 by axis.", "The remaining notes are on the crystal's structure and ground state.", "The gap in r²SCAN+rVV10 is typically 20 to 30% too narrow, by our tests.", "With spin–orbit coupling a gap in r²SCAN+rVV10 is usually too narrow, so it needn't be nearer the real one than the gap without."], "caution": "Some of these results are doubtful; see the notes after them.", "values": {"host_band_gap_eV": 1.88, "stable_charges": [0, -1, -2], "transition_levels": [{"charges": "0/-1", "above_valence_band_eV": null, "below_conduction_band_eV": null}, {"charges": "-1/-2", "above_valence_band_eV": null, "below_conduction_band_eV": null}]}, "structure": {"cell": {"a": 6.321, "c": 12.476}, "sites": [["Cd", "4a", 0, 0, 0], ["Zn", "4b", 0, 0, 0.5], ["Te", "8d", 0.2745, 0.25, 0.125]], "relaxed_in": "r²SCAN+rVV10", "starting_structure": "a calculated one from the Materials Project"}, "ground_state": {"method": "r²SCAN+rVV10", "program": "our DFT code", "energy_above_hull_meV_per_atom": 4, "magnetic_order": "none"}, "notes_on_the_results": {"notes": ["VASP then ran HSE06 on six of the defect's structures and on the perfect cell, with the atoms held. Those are the states that were stable in r²SCAN or might become so, and the hybrid hasn't tested any other charge. The valence-band top is the perfect cell's highest level, moved by r²SCAN's step from its k-point to the true top, and the gap of 1.9 eV is HSE06's by our DFT code. These values leave out spin–orbit coupling, which narrows the ground state's gap by 0.26 eV.", "A carrier is widely spread in the hybrid. In so small a cell its exchange with itself and the size correction then make its level too deep, so that isn't settled. In our tests such acceptors came out 0.15 to 0.35 eV deeper than measured.", "A charge of +1 or +2 isn't counted, since its last carriers are probably the band's own, which only so small a cell holds near the defect.", "As the Fermi level rises through the gap, the defect's charge seems to go from +2 to +1, then 0, then −1, then −2. (+2/+1) isn't settled, and came out 0.02 eV above the valence-band top and 1.86 eV below the conduction-band bottom. (+1/0) isn't settled, and came out 0.06 eV above the valence-band top and 1.82 eV below the conduction-band bottom. (0/−1) isn't settled, and came out 0.35 eV above the valence-band top and 1.53 eV below the conduction-band bottom. (−1/−2) isn't settled, and came out 0.59 eV above the valence-band top and 1.29 eV below the conduction-band bottom.", "Counting from the valence-band top, the study from r²SCAN+rVV10's energies, in the same gap, has (0/−1) at 0.25 eV; (−1/−2) at 0.45 eV.", "At a charge of −2, its 4 nearest Te (at first 2.64 Å away) move about 0.2 Å inwards. At a charge of −1, with one unpaired electron and 38% of the atoms' spin on two Te, its 4 nearest Te (at first 2.64 Å away) move about 0.2 Å inwards. At a charge of 0, its 4 nearest Te (at first 2.64 Å away) move by 0.1 to 0.6 Å inwards, and two Te have formed a bond of 2.84 Å. At a charge of +1, with one unpaired electron and 47% of the atoms' spin on two Te, its 4 nearest Te (at first 2.64 Å away) move by 0.1 to 0.6 Å inwards, and two Te have formed a bond of 2.84 Å. At a charge of +2, one Te atom nearby moves 3.2 Å, into the empty site, and then has 3 Te at 2.91 to 2.93 Å.", "At a charge of +1 and −1 a carrier has a wide orbital, which in so small a cell gains up to 0.09 eV too much by exchange with itself, so it may be bound that much less.", "At a charge of 0 or above, the vacancy's holes can bond the anions around it in many ways. So further starting structures brought those anions together, or moved one towards the empty site. The most promising new structures, if any, were also relaxed in r²SCAN+rVV10, and count where it finds them clearly lower. A still lower one isn't ruled out. That near the valence-band top, and at so high a charge, (+2/+1) may not lie in the gap at all, given the error of the correction for the cell's size.", "At a charge of +2 it has in effect become Te on Zn's site beside a vacancy of Te. No barrier to that change was calculated, so a plain vacancy may persist, with other levels. Only the nearest neighbours are listed, so longer bonds may be left out."]}, "run_times": {"this_property": ["Our DFT code, r²SCAN single point, 2 runs (8 atoms): 7 s (36 k-points) and 10 s (147 k-points) on 4 vCPUs (AMD EPYC).", "Our DFT code, r²SCAN single point with band energies, 3 runs (8 atoms): from 8 s (36 k-points, bands at 3 k-points) to 14 s (36 k-points, bands at 39 k-points) on 4 vCPUs, summing to 34 s.", "Our DFT code, HSE06 single point (8 atoms, 75 k-points): 38 s on 16 vCPUs (AMD EPYC).", "Our DFT code, r²SCAN DFPT Γ-point phonons, permittivity and Born charges with their ground state (8 atoms, 5×5×5 k-mesh, 7×7×7 k-mesh for the density and further k-points of its own for the field's response): 1.8 min on 16 vCPUs (AMD EPYC).", "pydefect, finite-size charge corrections, 32 runs: 2 to 3 s each on 4 vCPUs, summing to 69 s.", "Its runs, timed or not, include those on the perfect crystal, and the semilocal search for the defect's structures."]}}